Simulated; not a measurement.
{"formula": "La12RuIr6", "space_group": "R-3", "property": "plasma frequency and Fermi velocity", "method": {"name": "r²SCAN", "program": "The DFT code and BoltzTraP2 26.3.1", "known_error": "In our tests on 28 metals, its plasma frequencies missed the measured ones by 13% in the median and were mostly too high, most of all in the magnets Fe and FeSn, at 1.7 and 2.6 times the measured."}, "notes": ["BoltzTraP2 interpolated the bands from 4456 irreducible k-points. The sums over the Fermi surface are at 300 K, without spin–orbit coupling. The plasma frequency is Drude's, unscreened. All electrons are taken to have one mean free path λ, which isn't calculated. Correlations that make electrons heavier are left out."], "structure": {"cell": {"a": 12.803, "c": 12.198}, "sites": [["La", "18f", 0.022, 0.215, 0.3931], ["La", "18f", 0.0362, 0.2036, 0.8836], ["Ru", "3a", 0, 0, 0], ["Ir", "18f", 0.0451, 0.2637, 0.6494]], "relaxed_in": "r²SCAN", "starting_structure": "a calculated one from the Alexandria database"}, "values": {"plasma_frequency_eV": 1.83, "rms_fermi_velocity_1e5_m_per_s": 2.75, "resistivity_times_mean_free_path_1e-16_ohm_m2": 43.0, "lowest_plasma_frequency_eV": 1.75, "highest_plasma_frequency_eV": 1.99, "resistivity_times_mean_free_path_along_best_axis_1e-16_ohm_m2": 35.8, "resistivity_times_mean_free_path_along_worst_axis_1e-16_ohm_m2": 47.8}, "ground_state": {"method": "r²SCAN", "program": "dft", "energy_above_hull_meV_per_atom": 0, "magnetic_order": "none"}, "notes_on_the_results": {"notes": ["The plasma frequency is 1.75 eV in the ab plane and 1.99 along c, with a root mean square of 1.83. On their own k-mesh, these sums have 0.52 states per eV and atom at the Fermi level.", "The resistivity times λ is 47.8 × 10⁻¹⁶ Ω m² in the ab plane and 35.8 along c, with a harmonic mean of 43.0."]}, "run_times": {"this_property": ["r²SCAN single point with band energies, 17 runs (19 atoms, 100 k-points): from 17 s (bands at 30 k-points) to 4.2 min (bands at 320 k-points) on 16 vCPUs, summing to 33 min.", "BoltzTraP2, band interpolation and Boltzmann transport, 5 runs (19 atoms): from 2 s (9 bands, 30 irreducible k-points) to 10 s (10 bands, 1,476 irreducible k-points) on 4 vCPUs (Intel Xeon), summing to 20 s.", "BoltzTraP2, band interpolation and Boltzmann transport (19 atoms, 10 bands, 4,456 irreducible k-points): 54 s on 32 vCPUs (AMD EPYC).", "Together these used 9.2 vCPU-hours."]}}